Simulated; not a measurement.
{"film": "amorphous sp²-bonded BN", "guest": "Cu", "charge": "+1", "method": "Plane-wave PAW DFT in our DFT code, at Γ, in fixed periodic cells with one added atom of the guest. Many starts were proposed by a learned potential, and r²SCAN found every structure here, with a cutoff of 330 eV, coarse grids and a held total spin. Energies are single points at those structures, with a free spin and the program's search for lower electronic states, in r²SCAN, r²SCAN+rVV10 and PBEsol at 570 eV, and in HSE06 and DD-PBE0 at 510 eV. (The cutoffs are smooth, and the program's warnings quote their upper ends, 10% higher.) Another method may prefer another site, spin or path than r²SCAN's. DD-PBE0 is PBE0 with 1/ε∞ of exact exchange, here 0.27. A full shell with a wide gap was tested for a magnetic state only in r²SCAN. There is no spin–orbit coupling, and no thermal or zero-point term. A cell's highest filled and lowest empty Kohn–Sham levels are given where they lie at the guest, shifted for its images, which can put them outside the gap.", "cells": "The film is modelled by 5 periodic cells, with no surface, which were chosen from 12 for a low energy and a wide gap. Each was built from chosen groups, with no dangling bond, by Wooten, Winer and Weaire's bond switching on our own rough springs, at a chosen 2.1 g/cm³, so its chemistry is assumed, and a deposited film has more defects. The learned potential PET-MAD-S 1.6 then relaxed each, with or without a brief anneal, and kept whichever of 20 or more local disturbances lowered it, and r²SCAN+rVV10 relaxed it to zero stress. This record uses 3 of them.", "check_against_measurements": "This film and charge haven't been checked. In the method's main check, which it missed, singly charged ions' barriers in SiO₂ and As₂Se₃ were about a quarter too low. Six looser comparisons were from 56% too low to 31% too high, and four disputed or doubtful measurements were missed by factors of 2 to 9.", "known_errors": "Cells' barriers scatter by a median 21% of their mean. A missed chain leaves a barrier too high, and a missed site too low. Searched twice as hard from another seed, 11 barriers under 2.8 eV moved by a mean of 7% (37% at worst). Higher ones are usually too high: 11 moved by a mean of 12% (39% at worst), mostly downwards. The RPA, at r²SCAN's structures, differed from 113 full shells' barriers by a mean of 4%, and VASP's r²SCAN from 14 barriers by 1%. In cells four times as large, 9 barriers at charge +1 moved by a mean of 1.4%, and 3 other saddles weren't found again. Real films have rarer and deeper traps, and other defects, than a few small cells do.", "film_alone": {"atoms_in_a_cell": {"B": 66, "N": 66}, "density_g_per_cm3": 2.14, "r²SCAN_permittivity_at_Γ_as_a_median_of_three_cells": {"static": 5.74, "optical": 3.69}, "gap_at_Γ_eV": {"r²SCAN": 2.53, "r²SCAN+rVV10": 2.5, "PBEsol": 1.99, "HSE06": 3.39, "DD-PBE0": 4.33}, "flaws_summed_over_these_cells": {"B with 4 bonds": 2}}, "definitions": "A cell's barrier is the highest top on the lowest chain of hops found that takes the guest from its lowest site to a site at least 10 Å away, and counts from the lowest site. The search, in r²SCAN, pulled the guest from the low sites in many directions, ran elastic bands between some of them, converged the saddles that mattered, and relaxed to both sides of each. The other methods were run only at the first site and r²SCAN's one or two highest tops, so they can miss their own highest. It's that atom's own barrier, with no field and no other defect. The charge is the whole cell's, and the barrier has no correction for its images. The film's strain energy is that of its atoms as they stand, with the guest taken away, over the untouched film. Its lasting change compares the last site with the first, each emptied and relaxed. Two of the film's atoms count as bonded up to 0.33 Å over their covalent radii's sum, unless both are Si, Ge, B or P and they share two or more N, O or C neighbours. A bond is listed as broken or made only if their distance also changes by over 0.5 Å, and a metal's contacts with metals, Si or Ge aren't listed.", "this_charge's_mean_energy_over_the_stablest_at_mid-gap_eV": {"r²SCAN": 0.0, "HSE06": 0.0}, "methods_spread_percent_of_r²SCAN's": 7, "methods_agree_on_the_cells'_order": true, "rates": {"about": "log₁₀ of the rate a second of such a move, from each method's mean barrier, with an assumed prefactor of 10¹³ a second, no field, and the film and the charge unchanged. An error of 0.2 eV is 1.5 powers of ten at 400 °C.", "100 °C": {"r²SCAN": -13.6, "r²SCAN+rVV10": -13.9, "PBEsol": -12.1, "HSE06": -13.2, "DD-PBE0": -13.3, "r²SCAN's_slowest_and_fastest_cells": [-15.2, -11.3]}, "400 °C": {"r²SCAN": -1.7, "r²SCAN+rVV10": -1.9, "PBEsol": -0.9, "HSE06": -1.5, "DD-PBE0": -1.6, "r²SCAN's_slowest_and_fastest_cells": [-2.6, -0.5]}}, "by_cell": {"cell 1": {"search": "10 paths that a learned potential proposed, 129 pulls and 11 bands met 91 sites and 29 converged saddles, in 9,616 force calls, of which the last 4,052 gained little or nothing.", "r²SCAN": {"lowest_site": {"film's_bonds_changed": {"broken": {"B–N": 2}, "made": {"B–N": 3}}, "neighbours_Å": "N 1.85, N 1.95", "guest's_Bader_charge_e": 0.62, "cell's_moment_μB": 0, "highest_filled_level": {"over_the_film's_valence_edge_eV": 0.01, "share_on_the_guest": 0.27}, "film's_strain_energy_eV": 1.07, "atoms_within_3.6_Å_of_the_guest_xyz": "N -1.21 1.16 -0.79; N 1.51 -0.87 0.87; B 1.12 -2.24 0.43; B 1.43 -0.07 2.17; B -0.84 1.47 -2.14; B 2.78 -0.50 0.16; B -0.53 -0.98 -2.60; B -2.61 1.11 -0.58; N -1.72 -2.47 0.02; N 0.82 -1.42 -2.63; N -0.67 0.40 -3.10; N 2.01 1.24 2.15; N -2.89 -0.61 1.49; B -2.51 -2.00 1.11; N 1.73 -2.82 -0.81; N 3.32 0.80 0.06; N 0.34 -3.23 1.13; N -1.77 -1.74 -2.43"}, "highest_top": {"distance_from_the_lowest_site_Å": 3.9, "film's_bonds_changed_since_then": {"broken": {"B–N": 5}, "made": {"B–N": 4}}, "neighbours_Å": "B 2.17, B 2.18, N 2.19, N 2.34, N 2.35, N 2.49, B 2.52, B 2.53", "guest's_Bader_charge_e": 0.7, "cell's_moment_μB": 0, "film's_strain_energy_eV": 0.41, "atoms_within_3.6_Å_of_the_guest_xyz": "B 0.07 -0.58 2.09; B -0.28 -0.23 -2.15; N -1.18 0.14 1.85; N -1.20 0.87 -1.81; N 0.33 -2.32 0.02; N 1.38 0.19 2.02; N 1.17 0.06 -2.18; N 1.81 1.69 -0.18; B -0.83 -2.21 -0.86; B 1.39 1.42 -1.56; B -2.37 0.29 0.95; B 2.25 0.92 1.06; N -0.83 -1.61 -2.16; B -2.54 0.77 -1.13; N -2.49 1.48 0.17; B -0.07 -2.85 1.41; B -1.71 2.73 0.24; N -0.04 -1.99 2.56; N -2.09 -2.73 -0.30; N -3.31 -0.74 0.71; B -1.71 2.28 -2.14"}, "hops": [{"top_eV": 1.87, "neighbours_at_the_top_Å": "N 1.93, N 1.94", "next_site_eV": 0.42, "neighbours_there_Å": "N 1.90, N 1.91", "guest_moves_Å": 1.6, "film's_largest_move_Å": 1.5, "lesser_sites_passed": 2}, {"top_eV": 1.29, "neighbours_at_the_top_Å": "N 1.88, N 1.90", "next_site_eV": 0.67, "neighbours_there_Å": "N 1.90, N 1.91", "guest_moves_Å": 0.2, "film's_largest_move_Å": 0.9}, {"top_eV": 2.03, "neighbours_at_the_top_Å": "B 2.17, B 2.18, N 2.19, N 2.34, N 2.35, N 2.49, B 2.52, B 2.53", "next_site_eV": 0.62, "neighbours_there_Å": "N 1.96, N 1.97, B 2.48, N 2.49, B 2.68", "guest_moves_Å": 5.5, "film's_largest_move_Å": 0.2, "lesser_sites_passed": 2}, {"top_eV": 1.11, "neighbours_at_the_top_Å": "N 2.00, N 2.04, N 2.27, B 2.30, B 2.39, N 2.60", "next_site_eV": 0.57, "neighbours_there_Å": "N 1.99, N 2.00, N 2.17, B 2.29, N 2.47", "guest_moves_Å": 0.1, "film's_largest_move_Å": 0.9, "lesser_sites_passed": 1}, {"top_eV": 1.58, "neighbours_at_the_top_Å": "B 2.01, N 2.02, N 2.06, N 2.15, B 2.23, N 2.50", "next_site_eV": 1.14, "neighbours_there_Å": "N 1.89, N 1.91, B 2.21", "guest_moves_Å": 3.1, "film's_largest_move_Å": 0.3}, {"top_eV": 1.59, "neighbours_at_the_top_Å": "N 2.07, N 2.24, N 2.37", "next_site_eV": 1.43, "neighbours_there_Å": "N 2.03, N 2.06, B 2.29", "guest_moves_Å": 3.3, "film's_largest_move_Å": 0.5, "lesser_sites_passed": 2}], "film's_bonds_changed_at_the_end": {"broken": {"B–N": 3}, "made": {"B–N": 2}}, "lasting_change_in_the_film_eV": 0.14}}, "cell 2": {"search": "221 pulls and 8 bands met 66 sites and 21 converged saddles, in 10,401 force calls, of which the last 4,121 gained little or nothing.", "r²SCAN": {"lowest_site": {"film's_bonds_changed": {"broken": {"B–N": 2}, "made": {"B–N": 3}}, "neighbours_Å": "N 1.84, N 1.93, B 2.19", "guest's_Bader_charge_e": 0.62, "cell's_moment_μB": 0, "highest_filled_level": {"over_the_film's_valence_edge_eV": -0.31, "share_on_the_guest": 0.52}, "film's_strain_energy_eV": -2.17, "atoms_within_3.6_Å_of_the_guest_xyz": "N 0.72 -0.45 1.63; N -0.18 0.13 -1.92; B 1.30 0.04 -1.76; B -0.75 1.44 -1.66; B -0.41 -1.11 2.12; N 1.92 -1.21 -1.43; N -1.62 -0.31 2.13; B 1.92 -1.12 1.76; N -2.17 1.61 -1.37; N 2.15 1.22 -1.81; B -0.92 -0.83 -2.85; N 2.97 -0.78 0.81; N 0.08 2.58 -1.87; B 3.07 -0.81 -0.58; B -1.24 0.92 2.84; B 1.43 -2.55 -1.55; N 0.34 -3.27 -0.85; B -3.02 0.43 -1.54; N -1.37 -2.15 -2.30; N -0.35 -2.52 2.42; B 1.49 2.46 -2.15"}, "highest_top": {"distance_from_the_lowest_site_Å": 9.5, "film's_bonds_changed_since_then": {"broken": {"B–N": 1}, "made": {"B–N": 1}}, "neighbours_Å": "N 1.97, N 2.12, B 2.15, N 2.33", "guest's_Bader_charge_e": 0.7, "cell's_moment_μB": 0, "film's_strain_energy_eV": -2.41, "atoms_within_3.6_Å_of_the_guest_xyz": "N -1.64 0.77 -0.77; N 1.63 0.97 -0.94; B 2.10 -0.27 -0.37; N 1.50 -1.59 -0.82; B -2.34 0.52 0.47; B 0.77 1.15 -2.10; B -1.20 2.19 -1.06; B -2.20 0.12 -1.96; B 0.63 -2.79 -0.79; N -2.12 1.48 1.48; N -0.81 -2.71 -1.18; N -0.15 2.30 -2.06; N 1.90 0.71 2.39; B -0.03 -0.82 -3.14; N -3.10 -0.64 0.86; N -1.60 -0.38 2.88; N 3.27 -0.24 0.49; N -1.37 -0.31 -3.03; N 1.05 0.20 -3.24; B -2.49 -1.15 2.06; B 2.86 -0.28 1.90; B -1.76 1.03 2.78; B 2.56 2.13 -0.99"}, "hops": [{"top_eV": 1.31, "neighbours_at_the_top_Å": "N 1.97, B 2.26, B 2.57", "next_site_eV": 0.67, "neighbours_there_Å": "N 1.99, N 2.10", "guest_moves_Å": 2.5, "film's_largest_move_Å": 0.9}, {"top_eV": 1.76, "neighbours_at_the_top_Å": "N 2.12, B 2.31, N 2.37, N 2.44, B 2.71", "next_site_eV": 1.28, "neighbours_there_Å": "N 1.92, N 1.93, B 2.12, N 2.14", "guest_moves_Å": 4.0, "film's_largest_move_Å": 0.4}, {"top_eV": 1.93, "neighbours_at_the_top_Å": "N 1.94, N 1.99, B 2.00, B 2.17", "next_site_eV": 1.72, "neighbours_there_Å": "N 1.94, N 1.97, N 2.28, B 2.52", "guest_moves_Å": 3.0, "film's_largest_move_Å": 0.2, "lesser_sites_passed": 1}, {"top_eV": 2.09, "neighbours_at_the_top_Å": "N 1.97, N 2.12, B 2.15, N 2.33", "next_site_eV": 1.27, "neighbours_there_Å": "N 2.06, N 2.08, N 2.14, N 2.57", "guest_moves_Å": 2.9, "film's_largest_move_Å": 0.5}], "film's_bonds_changed_at_the_end": {"broken": {"B–N": 1}, "made": {"B–N": 1}}, "lasting_change_in_the_film_eV": -0.17}}, "cell 3": {"search": "425 pulls and 17 bands met 127 sites and 40 converged saddles, in 16,813 force calls, of which the last 3,871 gained little or nothing.", "r²SCAN": {"lowest_site": {"film's_bonds_changed": {"broken": {"B–N": 3}, "made": {"B–N": 5}}, "neighbours_Å": "N 1.86, N 1.98, B 2.54", "guest's_Bader_charge_e": 0.6, "cell's_moment_μB": 0, "film's_strain_energy_eV": -2.43, "atoms_within_3.6_Å_of_the_guest_xyz": "N -0.82 -1.56 -0.59; N 0.41 1.89 0.43; B -1.02 1.93 0.67; B 0.05 -1.53 2.02; B -0.37 -1.80 -1.87; B 0.85 2.30 -0.96; N -1.95 1.79 -0.43; B -1.72 -2.09 0.36; N -0.20 -0.61 -2.79; B 1.28 2.06 1.62; N -1.34 -1.95 1.75; N 1.08 -2.49 1.46; B 2.11 -2.25 0.39; B -3.01 0.85 -0.09; N -0.13 2.42 -1.99; B 1.08 -0.01 -2.99; N 0.38 -0.56 3.12; B -1.51 2.30 -1.72; N 2.00 -2.37 -1.06; N -1.60 2.24 1.94; N 2.45 -0.34 -2.49"}, "highest_top": {"distance_from_the_lowest_site_Å": 2.4, "film's_bonds_changed_since_then": "none", "neighbours_Å": "N 1.82, N 1.90, N 2.00, B 2.02, B 2.05", "guest's_Bader_charge_e": 0.67, "cell's_moment_μB": 0, "highest_filled_level": {"over_the_film's_valence_edge_eV": -0.28, "share_on_the_guest": 0.4}, "film's_strain_energy_eV": -1.94, "atoms_within_3.6_Å_of_the_guest_xyz": "N -1.60 0.57 -0.65; N 0.81 -0.12 1.71; N 1.81 -0.11 -0.84; B -0.80 0.57 -1.77; B 1.95 0.06 0.64; B -2.27 0.32 0.52; B -0.29 0.86 2.27; B 1.20 -0.82 -2.08; N -0.16 -0.61 -2.47; N -1.68 0.51 1.89; B 1.18 -1.21 2.61; B 2.67 0.96 -1.44; N -0.56 1.80 -2.59; N 3.16 0.53 1.25"}, "hops": [{"neighbours_at_the_top_Å": "N 1.82, N 1.90, N 2.00, B 2.02, B 2.05", "next_site_eV": 0.73, "neighbours_there_Å": "N 1.97, N 2.00", "guest_moves_Å": 3.7, "film's_largest_move_Å": 0.6}, {"top_eV": 0.99, "neighbours_at_the_top_Å": "N 1.92, N 2.49", "next_site_eV": 0.21, "neighbours_there_Å": "N 1.95, N 2.08", "guest_moves_Å": 2.3, "film's_largest_move_Å": 0.6}, {"top_eV": 1.32, "top_is": "the highest point of a pull or a band, as no saddle converged", "neighbours_at_the_top_Å": "N 2.10, B 2.35, B 2.66", "next_site_eV": 0.58, "neighbours_there_Å": "N 1.94, N 1.96, B 2.17", "guest_moves_Å": 4.0, "film's_largest_move_Å": 1.0}, {"top_eV": 1.46, "neighbours_at_the_top_Å": "N 2.12, B 2.17, N 2.23, N 2.35", "next_site_eV": 1.19, "neighbours_there_Å": "N 2.04, N 2.06", "guest_moves_Å": 3.0, "film's_largest_move_Å": 0.3, "lesser_sites_passed": 1}, {"top_eV": 1.6, "top_is": "a site with next to no barrier beside it", "neighbours_at_the_top_Å": "N 2.03, B 2.17, N 2.24", "next_site_eV": 1.6, "neighbours_there_Å": "N 2.03, B 2.17, N 2.24", "guest_moves_Å": 1.5, "film's_largest_move_Å": 0.3}], "film's_bonds_changed_at_the_end": "none", "lasting_change_in_the_film_eV": 0.0}}}, "doubts": ["Some of these results are doubtful; see the notes after them."], "notes_on_the_results": {"doubts": ["At the lowest site in cell 1, the guest binds to or undoes a flaw of the cell's own (B with 4 bonds), which may hold some of the charge, and may be rarer in a real film."]}, "run_times": ["further relaxations at one charge, in r²SCAN at the searches' cutoff, in our DFT code, 3 runs (133 atoms): 78 to 109 s each on one H200.", "a stretch of the search for hops, in r²SCAN at the searches' cutoff, in our DFT code, 4 runs (133 atoms): 322 to 1,508 s each on one H200.", "searches for saddles and their ends with a learned potential, and not DFT, 2 runs (133 atoms): 368 to 506 s each on one shared H100.", "saddles from proposed paths, in r²SCAN at the searches' cutoff, in our DFT code (133 atoms): 193 s on one H200.", "bands that could complete a lower chain, in r²SCAN at the searches' cutoff, in our DFT code, 3 runs (133 atoms): 31 to 39 s each on one H100.", "single points in r²SCAN, with the search for lower states, in our DFT code, 12 runs (132 to 133 atoms): 47 to 235 s each on 8 vCPUs (AMD EPYC, Intel Xeon).", "single points in r²SCAN, then r²SCAN+rVV10, then PBEsol, with the search for lower states, in our DFT code, 9 runs (133 atoms): 69 to 122 s each on 8 vCPUs (AMD EPYC, Intel Xeon).", "single points in HSE06, then DD-PBE0, with the search for lower states, in our DFT code, 9 runs (133 atoms): 13 to 32 s each on one H200.", "relaxations of the film with the guest taken out, in r²SCAN at the searches' cutoff, in our DFT code, 3 runs (132 atoms): 139 to 261 s each on 4 vCPUs (AMD EPYC).", "single point with r²SCAN, then the RPA, in our DFT code, 3 runs (133 atoms): 31 to 33 s each on one H200."]}